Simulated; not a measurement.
{"formula": "Na3Sr2WO6", "space_group": "C2/m", "property": "magnetic ordering temperature, exchange couplings and magnons", "method": {"name": "r²SCAN+U (U = 3 eV on W) fit to collinear orders' energies, with a classical Monte Carlo", "program": "The DFT code and UppASD 6.0.2", "known_error": "On oxides and fluorides with a U it was mostly too low, and came within a quarter of the measured ordering temperature for 7 of 9 in our first test but only 1 of 11 in a second, where it gave 0.1 to 2 times the measured one, and it was far too high for a ferromagnetic iodide."}, "notes": ["The couplings are from the energies of collinear orders, with the relaxed crystal held. 10 runs were made, in cells of up to 24 atoms. The k-meshes have 30 to 32 points.", "They are fitted to E = −Σ J e·e over pairs of unit vectors, so a positive J favours parallel spins. There are 5 couplings, out to 7.6 Å, which take in those of longer bonds. They have as many terms as there are energies, so nothing tests the fit.", "The magnons are from linear spin-wave theory without anisotropy.", "The Curie–Weiss temperature is much rougher than an ordering temperature, and can have the wrong sign where couplings compete.", "A coupling's neighbours are the number of such pairs that an atom of its first site has, on average.", "With the same couplings, quantum spins S would have mean-field and Curie–Weiss temperatures (S + 1)/S times as large as these classical ones.", "With a U the couplings and magnons may still be too strong. Classical spins order too low, which can hide that in the temperature.", "The values leave out spin–orbit coupling.", "The remaining notes are on the crystal's structure and ground state.", "The gap in r²SCAN+U may be too narrow, but a U on Mo or W can also open a gap in a crystal that is really a metal.", "The magnetic orders were compared without spin–orbit coupling, which is strong on W, and can change which is lowest.", "r²SCAN+U can choose the wrong magnetic order, or give one to a crystal that really has none.", "A U can give moments to a compound with one d electron that really has none, as it does the metal SrVO₃, and VO₂, whose ions really pair."], "caution": "The crystal's structure or ground state is in some doubt; see the notes after the results.", "values": {"neel_temperature_K": null, "mean_field_temperature_K": 7.2, "curie_weiss_temperature_K": -7.7, "model_keeps_the_order": true, "magnon_bandwidth_meV": 3.9, "fastest_magnon_speed_km_per_s": 3.9, "slowest_magnon_speed_km_per_s": 0.28, "mean_spins_with_what_they_induce_μB": {"W": 1.0}, "chief_couplings": [{"pair": "W–W", "distance_Å": 5.78, "neighbours": 2, "spins": "opposed", "J_meV": 0.0}, {"pair": "W–W", "distance_Å": 5.99, "neighbours": 4, "spins": "parallel", "J_meV": -0.01}, {"pair": "W–W", "distance_Å": 5.99, "neighbours": 2, "spins": "parallel", "J_meV": 0.0}, {"pair": "W–W", "distance_Å": 6.76, "neighbours": 2, "spins": "opposed", "J_meV": -0.88}, {"pair": "W–W", "distance_Å": 7.59, "neighbours": 4, "spins": "opposed", "J_meV": -0.04}]}, "structure": {"cell": {"a": 5.986, "b": 10.38, "c": 5.785, "beta": 109.94}, "sites": [["Na", "2a", 0, 0, 0], ["Na", "4g", 0, 0.3464, 0], ["Sr", "4h", 0, 0.1705, 0.5], ["W", "2d", 0, 0.5, 0.5], ["O", "4i", 0.2982, 0, 0.6993], ["O", "8j", 0.2145, 0.3604, 0.7216]], "relaxed_in": "r²SCAN+U (U = 3 eV on W)", "starting_structure": "a calculated one from the Alexandria database"}, "ground_state": {"method": "r²SCAN+U", "program": "dft", "energy_above_hull_meV_per_atom": 69, "magnetic_order": "antiferromagnetic"}, "notes_on_the_results": {"notes": ["All of one atom's couplings add up to: W +1.87 meV. In such a sum each counts as positive where it favours this order. In the model, parallel spins lie 1.9 meV per spin above this order, with the structure held.", "In the model this order is stable against every small turn, so no spiral, canting or other order lies lower.", "In a classical Monte Carlo (UppASD) it orders at 2.2 K, against 7.2 K in mean field. In one direction the order has next to no stiffness, so the Monte Carlo's figure depends much on the shape of the sample that was simulated, and isn't given as a value.", "The remaining notes are on the crystal's structure and ground state.", "The lowest calculated mixture of competing phases rests on the fitted energy of W, with which that metal's compounds are usually off by 0.1 eV for each of its atoms, and seldom by over 0.3. Alloys and other metal-rich compounds of W are left out in r²SCAN+U, and one of them might lower the mixture."]}, "run_times": {"this_property": ["r²SCAN+U single point, 4 runs (24 atoms, 30 k-points, spin-polarised): 36 to 42 s each on 4 vCPUs (Intel Xeon), summing to 2.6 min.", "r²SCAN+U single point, 6 runs (24 atoms, 32 k-points, spin-polarised): 11 to 22 s each on 16 vCPUs (Intel Xeon), summing to 90 s.", "UppASD, classical Heisenberg Monte Carlo temperature scan with the model's ground state and spin waves (2 spins and 14 couplings per cell, supercells of some thousands of spins): 16 s on 16 vCPUs (AMD EPYC).", "Together these used 39 vCPU-minutes."]}}